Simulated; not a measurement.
{"formula": "CeAl2", "space_group": "Fd-3m", "property": "relaxed structure and ground state", "method": {"name": "vdW-DF2", "program": "VASP 6.6.1", "in_general": "The crystal is relaxed with density functional theory in VASP, a plane-wave PAW code, using vdW-DF2, a nonlocal van der Waals functional, with spin. DFT starts from a learned potential's guess (PET-MAD or PET-OMat) where that lies near the starting structure, and from the starting structure too where the guess goes far. A few collinear magnetic orders are tried wherever a moment survives, and the relaxation keeps the starting symmetry unless such an order lowers it. All this is at 0 K, for perfectly ordered crystals, without zero-point energy, spin–orbit coupling or a Hubbard U. VASP gives the energies, forces and stresses, and our own optimiser moves the atoms and the cell, with the stress corrected for the finite cutoff.", "caveats": ["A partly filled f shell can have several states, which VASP didn't search, so this one may not be the lowest. We haven't tested this functional against measurements on such crystals."]}, "notes": ["Ce's 4f electrons are in the valence. Functionals often place such levels poorly, and we haven't tested vdW-DF2 on them.", "A partly filled f shell can have several states, which VASP didn't search, so this one may not be the lowest. We haven't tested this functional against measurements on such crystals."], "structure": {"origin_choice": 2, "cell": {"a": 8.124}, "sites": [["Ce", "8a", 0.125, 0.125, 0.125], ["Al", "16d", 0.5, 0.5, 0.5]], "relaxed_in": "vdW-DF2", "starting_structure": "a measured one from the Crystallography Open Database", "before_relaxation": {"space_group": "Fd-3m", "origin_choice": 2, "cell": {"a": 8.05}, "sites": [["Ce", "8a", 0.125, 0.125, 0.125], ["Al", "16d", 0.5, 0.5, 0.5]]}}, "values": {"volume_Å3_per_atom": 22.34, "density_g_per_cm3": 4.81, "formation_energy_eV_per_atom": -0.496, "band_gap_eV": 0.0, "magnetic_order": "ferromagnetic", "net_spin_moment_μB_per_formula_unit": 1.09, "largest_atomic_spin_moment_μB": 0.93}, "measured": ["Measured at an unlisted temperature: a = 8.050 Å (Lees and Coles, Journal of Magnetism and Magnetic Materials 116, 386, 1992; COD 1540243). The relaxed volume is 2.8% larger."], "notes_on_the_results": {"notes": ["Relaxed CeAl₂: space group Fd-3m, 6 atoms in the primitive cell, 22.34 Å³ per atom, 4.81 g/cm³", "Neighbours: Ce has 12 Al at 3.37 Å and 4 Ce at 3.52 Å. Al has 6 Al at 2.87 Å and 6 Ce at 3.37 Å [icosahedron].", "Formation energy: −0.496 eV per atom, from fcc Ce (space group Fm-3m) and fcc Al (space group Fm-3m).", "Magnetism: ferromagnetic, with a net moment of 1.09 μB per formula unit (μ₀M = 0.189 T). The moments within atomic spheres, whose radii are about 0.4 of each atom's shortest bond and so grow with it, are Ce 0.93 μB.", "This is the lowest state found from seven collinear starts. On the structure relaxed from parallel spins, rougher runs with fewer k-points give the states these energies in meV per Ce, by the share of Ce–Ce pairs that are opposed: parallel, 0; 1/4 at 3.52 Å and 7/12 at 6.74 Å, +7.4; 1/4 at 3.52 Å and 3/4 at 6.74 Å, +11.4; half at 3.52 Å and half at 6.74 Å, +12.7; all at 3.52 Å and all at 6.74 Å (0.3 μB on Ce), +52. With each relaxed and with the full k-points, the best other state of short period lies 8.6 meV per Ce higher. An order that turns over less often, as with two layers up and two down, or unevenly, as with one spin in four, lies closer to parallel spins, at +5.7 meV per Ce with the full k-points, but isn't counted as the best other state. The list leaves out further states, from +29 up.", "Band gap (vdW-DF2): none, so it is a metal. The density of states at the Fermi level, averaged over about 0.1 eV, is 2.69 per eV per atom. Its spin polarisation is 72%, in favour of the majority spin."]}, "run_times": {"this_calculation": ["VASP, vdW-DF2 single point, 11 runs: from 23 s (6 atoms, 6×6×6 k-mesh, light settings) to 7.4 min (12 atoms, 256 k-points, spin-polarised) on 16 vCPUs, summing to 22 min.", "VASP, vdW-DF2 single point, 2 runs (24 atoms, spin-polarised): 11 min (64 k-points, light settings) and 16 min (128 k-points) on 32 vCPUs (AMD EPYC).", "The learned potential PET-OMat, finite-difference Hessian to precondition DFT's relaxation, 3 runs: from 6 s (12 atoms) to 11 s (6 atoms) on 4 vCPUs (AMD EPYC), summing to 25 s.", "VASP, vdW-DF2 relaxation, 2 runs (spin-polarised): 3.0 min (6 atoms, 6×6×6 k-mesh, 3 steps) and 33 min (12 atoms, 256 k-points, 4 steps) on 16 vCPUs (AMD EPYC).", "VASP, vdW-DF2 relaxation (24 atoms, 54 k-points, spin-polarised, 4 steps): 29 min on 32 vCPUs (AMD EPYC).", "VASP, vdW-DF2 single point with band energies (6 atoms, 8×8×8 k-mesh, bands at 47 k-points, spin-polarised): 2.3 min on 16 vCPUs (AMD EPYC).", "Together these used 46 vCPU-hours."]}}